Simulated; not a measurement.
{"title": "Hydrogen abstraction by a radical, on θ-TaN(0001), with a full layer of NH in the places of the next N: first Ta(NMe₂)₅ binds at N–H and loses NMe₂ as HNMe₂; and in this step the radical H takes a hydrogen from the grafted group's NMe₂", "sort": "hydrogen abstraction by a radical", "process": "Steps of this sort occur in a plasma's half-cycle of atomic layer deposition. These molecules and this surface are one of many combinations that were calculated for comparison, and need not be a working process.", "equation": "N–Ta(NMe₂)₄* + H → N–Ta(NMe₂)₃(NMeCH₂)* + H₂", "notation": "A star marks what is bound to the surface. The atoms before a grafted atom count the surface's hydrogens that its ligands have taken, and it may be bonded to more. NMe₂ is dimethylamido.", "surface": "θ-TaN(0001), with a full layer of NH in the places of the next N, carrying the product of N–H* + Ta(NMe₂)₅ → N–Ta(NMe₂)₄* + HNMe₂. Its Ta atom is bonded to one N of the face's own", "molecules": ["Ta(NMe₂)₅, pentakis(dimethylamido)tantalum (PDMAT)", "H, hydrogen atom"], "series": [{"series": "on several surfaces: first Ta(NMe₂)₅ binds at X–H and loses NMe₂ as HNMe₂; and in this step the radical H takes a hydrogen from the grafted group's NMe₂", "what_changes": "the surface", "here": "θ-TaN(0001), with a full layer of NH in the places of the next N"}, {"series": "on θ-TaN(0001), with a full layer of NH in the places of the next N: first Ta(NMe₂)₅ binds at N–H and loses NMe₂ as HNMe₂; and in this step the radical R takes a hydrogen from the grafted group's NMe₂", "what_changes": "the radical R", "here": "H"}], "method": {"slab": "The slab was cut from the bulk crystal, with 7 atomic layers, and Ta outermost on both sides. The lowest 3 are held at the bulk's places. The cell has r²SCAN+rVV10's own lattice constants. θ-TaN has the structure of WC, and isn't the usual hexagonal phase, ε. Barrier films are mostly cubic or amorphous. The full, ordered layer is an idealised ending. For this record DFT relaxed all but the 36 held atoms of the slab's 144 (Ta₄₉C₈H₃₅N₅₂), in a periodic cell of 10.15 by 10.15 Å at 120° (0.89 nm²) that is 27.5 Å high.", "dft": "Plane-wave PAW DFT in our DFT code, with a cutoff of 510 eV (around which the plane waves fade out), a 3×3 mesh of k-points shifted from Γ by 0.5 and 0.5 of a step, Gaussian smearing of 0.2 eV and a dipole correction. Each gas is one molecule in a box, at the same cutoff. Structures were converged on r²SCAN+rVV10's own forces, to 0.03 eV/Å unless a doubt says otherwise, by our optimiser, in which a learned potential only chooses the next point. Each energy is then a single point with a search for lower electronic states, magnetic ones included. The values in rev-vdW-DF2 and RPBE are such single points on r²SCAN+rVV10's structures, and not those methods' own minima or saddles. RPBE has no dispersion term, so can put a state that dispersion binds, as it does a large adsorbed molecule, far too high.", "search": "The radical was set down by rule at the 2 most open sites, and the path was sought in DFT from there, with no wider search. Each saddle has a negative curvature in DFT, and was followed down on both sides. Another path, or another reaction altogether, may exist.", "zero_point_terms": "They are harmonic, from the vibrations of 6 atoms at and around the reacting bonds, with all the others held. Each is for r²SCAN+rVV10's own states, and needn't suit a method whose value is between others.", "warnings": "The optimiser's points go through the program's interface for dynamics, which can warn of a trajectory's energy whenever the search jumps to an unrelated structure. A real change of electronic state at a given structure shows against its single point, and is then listed as a doubt."}, "known_errors": ["This sort of step hasn't been checked against measurements. Where 17 of our saddles' energies from the gas were set against experiments, mostly for small molecules on silicon and metals, r²SCAN+rVV10 was off by 0.38 eV on average (70% of their mean size), and too low in 16. On the same structures the error was 0.30 eV (55%) in rev-vdW-DF2, 0.28 eV (51%) in RPBE.", "On our structures, mostly of non-metals, VASP's single points repeated 133 of r²SCAN+rVV10's barriers to 0.008 eV on average (1% of their mean size), and 159 reaction energies to 0.012 eV (1%). A finer k-mesh moved such values by under 0.01 eV on average (under 1%), and by 0.17 eV at most.", "Energies are electronic ones, extrapolated to no smearing, with no zero-point, thermal or entropy terms and no spin–orbit coupling. They hold for this slab and coverage, and the slab's size wasn't varied for this case."], "doubts": ["Some of these results are doubtful; see the notes after them."], "reacting_bonds": {"site_and_mechanism": "from a CH₃ bonded to one N", "bonds_to_form": ["H145–H141"], "bonds_to_break": ["C136–H141"]}, "outcome": "One saddle was found on the path. The path's largest rise is from the path's end to the products apart.", "values": [{"quantity": "barrier", "definition": "The energy of the saddle less that of the path's start.", "eV": {"r²SCAN+rVV10": 0.01, "rev-vdW-DF2": -0.02, "RPBE": -0.04}, "agreement": "The slab's 2 methods with dispersion lie on both sides of zero, and span 0.03 eV.", "zero_point_term_to_add_eV": {"r²SCAN+rVV10": -0.06}}, {"quantity": "saddle's energy from the gas", "definition": "The energy of the saddle less that of the reactants apart. It's negative where the saddle lies below the gas's level.", "eV": {"r²SCAN+rVV10": -0.12, "rev-vdW-DF2": -0.21, "RPBE": 0.01}, "agreement": "The slab's 2 methods with dispersion agree on the sign, and span 0.09 eV, or 75% of r²SCAN+rVV10's value.", "zero_point_term_to_add_eV": {"r²SCAN+rVV10": -0.04}}, {"quantity": "reverse barrier", "definition": "The energy of the saddle less that of the path's end.", "eV": {"r²SCAN+rVV10": 0.78, "rev-vdW-DF2": 0.93, "RPBE": 1.01}, "agreement": "The slab's 2 methods with dispersion span 0.15 eV, or 19% of r²SCAN+rVV10's value.", "zero_point_term_to_add_eV": {"r²SCAN+rVV10": -0.02}}, {"quantity": "largest rise", "definition": "Each method's own largest rise from one state to a later one, between the reactants and the products, among the states that it calculated. In r²SCAN+rVV10 it's from the path's end to the products apart.", "eV": {"r²SCAN+rVV10": 0.06, "rev-vdW-DF2": 0.07, "RPBE": 0.05}, "agreement": "The slab's 2 methods with dispersion span 0.01 eV.", "zero_point_term_to_add_eV": {"r²SCAN+rVV10": -0.05}}, {"quantity": "adsorption energy", "definition": "The energy of the path's start less that of the reactants apart. It's negative where the gas binds, before it reacts. That state is only where the aimed path led, and no other place was searched.", "eV": {"r²SCAN+rVV10": -0.13, "rev-vdW-DF2": -0.19, "RPBE": 0.05}, "agreement": "The slab's 2 methods with dispersion agree on the sign, and span 0.06 eV, or 46% of r²SCAN+rVV10's value. RPBE, without dispersion, has the opposite sign to r²SCAN+rVV10.", "zero_point_term_to_add_eV": {"r²SCAN+rVV10": 0.02}}, {"quantity": "reaction energy", "definition": "The energy of the products apart less that of the reactants apart. It's negative where the step releases energy. The surface after was relaxed from this path's end, and may not be in its lowest form.", "eV": {"r²SCAN+rVV10": -0.84, "rev-vdW-DF2": -1.07, "RPBE": -1.03}, "agreement": "The slab's 2 methods with dispersion agree on the sign, and span 0.23 eV, or 27% of r²SCAN+rVV10's value. RPBE, without dispersion, has the same sign as r²SCAN+rVV10.", "zero_point_term_to_add_eV": {"r²SCAN+rVV10": -0.07}}, {"quantity": "reaction energy before anything leaves", "definition": "The energy of the path's end less that of the reactants apart.", "eV": {"r²SCAN+rVV10": -0.9, "rev-vdW-DF2": -1.14, "RPBE": -1.0}, "agreement": "The slab's 2 methods with dispersion agree on the sign, and span 0.24 eV, or 27% of r²SCAN+rVV10's value. RPBE, without dispersion, has the same sign as r²SCAN+rVV10.", "zero_point_term_to_add_eV": {"r²SCAN+rVV10": -0.03}}, {"quantity": "desorption energy of what leaves", "definition": "The energy of the products apart less that of the path's end. It includes the surface's relaxation afterwards, and no barrier to it was searched for.", "eV": {"r²SCAN+rVV10": 0.06, "rev-vdW-DF2": 0.07, "RPBE": -0.03}, "agreement": "The slab's 2 methods with dispersion agree on the sign, and span 0.01 eV.", "zero_point_term_to_add_eV": {"r²SCAN+rVV10": -0.05}}], "notes": ["A separate search over sites and conformers found no product of this equation alone that lies more than 0.05 eV below this path's.", "No rate is given, since the barrier or the vibrations that were calculated don't support one.", "rev-vdW-DF2's values are less sure, since the program warned of the path's end and the surface after the step (unconfirmed state).", "In rev-vdW-DF2 the atoms' moments differ much from r²SCAN+rVV10's in the surface before the step, the path's start, the saddle, the path's end and the surface after the step.", "RPBE's values are less sure, since the program warned of the path's end and the surface after the step (unconfirmed state).", "In RPBE the atoms' moments differ much from r²SCAN+rVV10's in the surface before the step, the path's start, the saddle, the path's end and the surface after the step."], "states": {"about": "All of these are r²SCAN+rVV10's, unless a key names another method. An atom's number is its place in the cell, and a bonded neighbour is any atom within about 1.3 times the sum of the covalent radii, which at a saddle can be a mere contact. Energies count from the surface before the step, with any arriving gas far away. An imaginary wavenumber is from DFT's curvature along a direction that the optimiser's model gave, so its size is a lower limit. Stiff vibrations are the harmonic ones above 1300 cm⁻¹, of the atoms around the reacting bonds alone. Atoms' moments are Hirshfeld's. Where a molecule has no bound empty level, its LUMO is a state of its box. The dipole is the whole cell's, and is positive where its positive end is on top.", "in_order": [{"state": "the surface before the step", "is": "a minimum", "lengths_Å": {"C136–H141": 1.1}, "stiff_vibrations_per_cm": [1434, 1481, 1492, 2951, 2988, 3094], "bonded_neighbours_Å": {"C136": "H139 1.09, H141 1.10, H140 1.10, N137 1.45", "H141": "C136 1.10"}, "bader_charges_e": {"C136": 0.36, "H141": -0.01}, "moments_muB": {"cell": -0.51, "C136": 0.0, "H141": 0.0}, "work_function_eV": 3.3, "dipole_e_Å": 0.95}, {"state": "the arriving gas", "is": "an atom of H", "bonded_neighbours_Å": {"H145": "none"}, "bader_charges_e": {"H145": 0.0}, "moments_muB": {"molecule": 1.0, "H145": 1.0}}, {"state": "the path's start", "is": "a minimum", "energy_eV": -0.13, "lengths_Å": {"H145–H141": 1.51, "C136–H141": 1.13}, "stiff_vibrations_per_cm": [1423, 1444, 1461, 2459, 2959, 3104], "bonded_neighbours_Å": {"C136": "H139 1.09, H140 1.10, H141 1.13, N137 1.44", "H141": "C136 1.13", "H145": "none"}, "bader_charges_e": {"C136": 0.35, "H141": 0.03, "H145": -0.09}, "moments_muB": {"cell": 0.49, "C136": 0.09, "H141": 0.05, "H145": 0.69}, "work_function_eV": 3.48, "dipole_e_Å": 0.86}, {"state": "the saddle", "is": "a saddle", "energy_eV": -0.12, "lengths_Å": {"H145–H141": 1.17, "C136–H141": 1.2}, "angles_deg": {"C136–H141–H145": 175}, "imaginary_wavenumber_per_cm": 597, "stiff_vibrations_per_cm": [1366, 1384, 1446, 1550, 2964, 3116], "bonded_neighbours_Å": {"C136": "H139 1.09, H140 1.10, H141 1.20, N137 1.42", "H141": "C136 1.20", "H145": "none"}, "bader_charges_e": {"C136": 0.34, "H141": 0.07, "H145": -0.13}, "moments_muB": {"cell": 0.49, "C136": 0.18, "H141": 0.07, "H145": 0.52}, "work_function_eV": 3.58, "dipole_e_Å": 0.82}, {"state": "the path's end", "is": "a minimum", "energy_eV": -0.9, "lengths_Å": {"H145–H141": 0.74, "C136–H141": 3.65}, "stiff_vibrations_per_cm": [1517, 3110, 3235, 4377], "bonded_neighbours_Å": {"C136": "H139 1.08, H140 1.09, N137 1.32", "H141": "H145 0.74", "H145": "H141 0.74"}, "bader_charges_e": {"C136": 0.53, "H141": -0.01, "H145": 0.0}, "moments_muB": {"cell": -1.17, "C136": -0.31, "H141": 0.0, "H145": 0.0}, "work_function_eV": 2.87, "dipole_e_Å": 1.16}, {"state": "the surface after the step", "is": "a minimum", "stiff_vibrations_per_cm": [1517, 3107, 3236], "bonded_neighbours_Å": {"C136": "H139 1.08, H140 1.09, N137 1.32"}, "bader_charges_e": {"C136": 0.53}, "moments_muB": {"cell": 0.09, "C136": 0.31}, "work_function_eV": 2.86, "cell's_moment_by_method_muB": {"r²SCAN+rVV10": 0.1, "rev-vdW-DF2": 0.5, "RPBE": 0.5}, "dipole_e_Å": 1.17}, {"state": "the leaving gas", "is": "a molecule of H₂", "lengths_Å": {"H145–H141": 0.74}, "stiff_vibrations_per_cm": [4432], "bonded_neighbours_Å": {"H141": "H145 0.74", "H145": "H141 0.74"}, "bader_charges_e": {"H141": 0.0, "H145": 0.0}, "homo_lumo_gap_eV": {"r²SCAN+rVV10": 10.91}}]}, "structures": {"about": "Positions in Å of the reacting groups and the atoms that hold them, with the vacuum along +z. The slab is periodic in its plane, so two bonded atoms may be printed a cell apart. The minima and saddles are r²SCAN+rVV10's.", "the path's start": "C136 -2.97 7.23 20.37; N137 -2.78 7.38 18.95; H139 -2.77 6.22 20.72; H140 -2.37 7.95 20.95; H141 -4.05 7.45 20.63; H145 -5.49 7.90 20.64", "the saddle": "C136 -2.97 7.24 20.37; N137 -2.79 7.39 18.97; H139 -2.76 6.24 20.73; H140 -2.45 8.01 20.96; H141 -4.13 7.44 20.63; H145 -5.25 7.72 20.81", "the path's end": "C136 -2.96 7.30 20.39; N137 -2.81 7.45 19.08; H139 -2.70 6.37 20.87; H140 -3.41 8.10 20.98; H141 -6.38 8.60 20.42; H145 -6.96 9.04 20.26"}, "notes_on_the_results": {"doubts": ["The program warned of the electronic state or energy of the surface before the step (unconfirmed state).", "The program warned of the electronic state or energy of the path's end (unconfirmed state).", "The program warned of the electronic state or energy of the surface after the step (changed order, unconfirmed state)."]}, "run_times": ["search for the lowest product with the learned potential PET-MAD and D3(BJ), 2 runs (145 to 154 atoms): 340 to 1,194 s each on 16 vCPUs (AMD EPYC, Intel Xeon).", "first guesses at the step's saddles with the learned potential PET-MAD and D3(BJ) (154 atoms): 645 s on 16 vCPUs (Intel Xeon).", "relaxations with a learned potential, and not DFT (144 atoms): 62 s on one shared H100.", "checks of the proposed structures with the learned potential PET-MAD and D3(BJ) (154 atoms): 70 s on 8 vCPUs (Intel Xeon).", "r²SCAN+rVV10 relaxation in our DFT code, with the learned potential PET-MAD choosing the steps (108 atoms): 159 s on 16 vCPUs (AMD EPYC).", "r²SCAN+rVV10 single point in our DFT code, with a search for lower electronic states (108 atoms): 7,406 s on 16 vCPUs (AMD EPYC).", "r²SCAN+rVV10 relaxation of a molecule in our DFT code, with the learned potential PET-MAD choosing the steps (46 atoms): 51 s on 16 vCPUs (AMD EPYC).", "r²SCAN+rVV10 single point of a molecule in our DFT code, with a search for lower electronic states (46 atoms): 48 s on 16 vCPUs (AMD EPYC).", "r²SCAN+rVV10 relaxation in our DFT code, with the learned potential PET-MAD choosing the steps, 9 runs (143 to 144 atoms): 2,530 to 11,972 s each on 32 vCPUs (AMD EPYC, Intel Xeon).", "r²SCAN+rVV10 single point in our DFT code, with a search for lower electronic states, 12 runs (143 to 145 atoms): 2,428 to 13,201 s each on 32 vCPUs (AMD EPYC, Intel Xeon).", "r²SCAN+rVV10 relaxation of a molecule in our DFT code, with the learned potential PET-MAD choosing the steps, 2 runs (1 to 2 atoms): 19 to 35 s each on 8 vCPUs (AMD EPYC, Intel Xeon).", "r²SCAN+rVV10 single point of a molecule in our DFT code, with a search for lower electronic states, 2 runs (1 to 2 atoms): 31 to 34 s each on 8 vCPUs (AMD EPYC, Intel Xeon).", "r²SCAN+rVV10 search for saddles and their ends in our DFT code, with the learned potential PET-MAD choosing the steps (145 atoms): 15,884 s on 32 vCPUs (Intel Xeon).", "rev-vdW-DF2 single point of a molecule in our DFT code, with a search for lower electronic states, 2 runs (1 to 2 atoms): 10 to 13 s each on 8 vCPUs (AMD EPYC, Intel Xeon).", "RPBE single point of a molecule in our DFT code, with a search for lower electronic states, 2 runs (1 to 2 atoms): 5 to 7 s each on 8 vCPUs (AMD EPYC, AMD EPYC 9755).", "rev-vdW-DF2 single point in our DFT code, with a search for lower electronic states (144 atoms): 440 s on 32 vCPUs (AMD EPYC).", "RPBE single point in our DFT code, with a search for lower electronic states (144 atoms): 476 s on 32 vCPUs (AMD EPYC).", "rev-vdW-DF2 single points on 4 structures in our DFT code, with a search for lower electronic states (145 atoms): 2,178 s on 32 vCPUs (AMD EPYC).", "RPBE single points on 4 structures in our DFT code, with a search for lower electronic states (145 atoms): 2,541 s on 32 vCPUs (AMD EPYC).", "r²SCAN+rVV10 force constants by finite differences in our DFT code, 5 runs (143 to 145 atoms): 2,956 to 5,827 s each on 32 vCPUs (AMD EPYC, AMD EPYC 9755, Intel Xeon 6975P-C).", "r²SCAN+rVV10 force constants by finite differences in our DFT code, 2 runs (1 to 2 atoms): 24 to 38 s each on 8 vCPUs (AMD EPYC, Intel Xeon)."]}